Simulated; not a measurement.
{"formula": "LiBC", "space_group": "P6_3/mmc", "property": "band gap", "method": {"name": "HSE06, without phonons or spin–orbit coupling, but for the values that name the coupling", "program": "dft", "known_error": "In our tests on 150 semiconductors to which it gave 1 to 4 eV, HSE06 missed the measured gap by 0.3 eV on average, and was up to about 1 eV too narrow in ionic ones."}, "notes": ["HSE06's band edges were sought on its k-mesh, at points where the ground state's bands lie at or near their edges, and where its own levels pointed to a narrower gap. So a place that symmetry doesn't fix is usually taken from those bands, and is only rough.", "Coordinates of k are in the reciprocal axes of the conventional cell."], "values": {"band_gap_eV": 1.62, "gap_type": "indirect", "valence_top_at": "near k = (0.4, 0.2, 0)", "conduction_bottom_at": "H", "least_direct_gap_eV": 1.94, "least_direct_gap_at": "H", "band_gap_with_spin_orbit_eV": 1.62}, "structure": {"cell": {"a": 2.74, "c": 7.003}, "sites": [["Li", "2a", 0, 0, 0], ["B", "2c", "1/3", "2/3", 0.25], ["C", "2d", "1/3", "2/3", 0.75]], "relaxed_in": "r²SCAN", "starting_structure": "a calculated one from the Materials Project"}, "ground_state": {"method": "r²SCAN", "program": "dft", "energy_above_hull_meV_per_atom": 0, "band_gap_eV": 1.09, "magnetic_order": "none"}, "notes_on_the_results": {"notes": ["Spin–orbit coupling doesn't change the gap in r²SCAN on this structure, and so is taken not to change HSE06's."]}, "run_times": {"this_property": ["HSE06 single point with band energies, 2 runs (6 atoms, 400 k-points): 7 s (bands at 2 k-points) and 9 s (bands at 1 k-point) on 16 vCPUs.", "r²SCAN+SOC single point with band energies (6 atoms, 324 k-points, with a search for the band edges over many further k-points): 7 s on 4 vCPUs (AMD EPYC).", "Together these used 4.7 vCPU-minutes.", "Of these, the runs added for a study of the band edges with spin–orbit coupling (methods run: r²SCAN+SOC) used 28 vCPU-seconds.", "A calculation may also rest on runs that weren't added for it."]}}